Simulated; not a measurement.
{"formula": "KNaFe2Br6", "space_group": "C2/c", "property": "magnetic ground state among collinear orders", "method": {"name": "r²SCAN+U+rVV10 (U = 2.5 eV on Fe)", "program": "dft", "known_error": "On oxides and halides with a U in our tests, it told rightly whether a magnet has a net moment or is an antiferromagnet in 158 of 184, missed measured ordered moments by 0.3 μB on average, and gave an order to 10 of 11 that really have none. Its competing phases and elements may have used any of our builds. Put on one zero, their energies agreed within 0.13 meV per atom in nine of ten, but about one magnetic run in fifty ended in another state."}, "notes": ["The moments are spins alone, and a site's is that within a sphere whose radius is about 0.4 of its atom's shortest bond.", "A label such as Br1 counts that element's sites, in the structure's order.", "In our tests on five chlorides and bromides, the gap in r²SCAN with a U was up to 1.5 eV too narrow."], "caution": "Some of these results are doubtful; see the notes after them.", "structure": {"cell": {"a": 14.078, "b": 11.93, "c": 7.499, "beta": 104.51}, "sites": [["K", "4e", 0, 0.1752, 0.25], ["Na", "4e", 0, 0.5928, 0.25], ["Fe", "8f", 0.2166, 0.099, 0.7442], ["Br", "8f", 0.1077, 0.4043, 0.1332], ["Br", "8f", 0.1367, 0.0419, 0.0007], ["Br", "8f", 0.1468, 0.2774, 0.6304]], "relaxed_in": "r²SCAN+U+rVV10 (U = 2.5 eV on Fe)", "starting_structure": "a calculated one from the Alexandria database"}, "values": {"magnetic_order": "antiferromagnetic", "kind_of_order_is_decided_in_this_method": true, "net_moment_μB_per_formula_unit": 0.0, "site_moments_μB": {"Fe": [3.53, -3.53], "Br1": [0.03, -0.03], "Br3": [0.04, -0.04]}, "list_of_orders": [{"order": "the ground state's order (spins opposed in all of the Fe–Fe pairs at 4.43 Å, all at 5.17 Å and none at 6.12 Å)", "energy_meV_per_magnetic_atom": -8.5}, {"order": "spins opposed in all of the Fe–Fe pairs at 4.43 Å, all at 5.17 Å and all at 6.12 Å", "energy_meV_per_magnetic_atom": -8.3}, {"order": "spins opposed in all of the Fe–Fe pairs at 4.43 Å, none at 5.17 Å and all at 6.12 Å", "energy_meV_per_magnetic_atom": -8.1}, {"order": "spins opposed in all of the Fe–Fe pairs at 4.43 Å, none at 5.17 Å and none at 6.12 Å", "energy_meV_per_magnetic_atom": -7.8}, {"order": "parallel spins", "energy_meV_per_magnetic_atom": 0}]}, "ground_state": {"method": "r²SCAN+U+rVV10", "program": "dft", "energy_above_hull_meV_per_atom": 54}, "notes_on_the_results": {"notes": ["By their coarse meshes of k-points, the list's energies can be several meV off.", "Spins are opposed in all of the Fe–Fe pairs at 4.43 Å and in all at 5.17 Å. The spins form alternating (001) layers, 3.6 Å apart.", "This is the lowest state found from 11 collinear starts. The list's distances and energies, per Fe, are from rougher runs with fewer k-points, on the structure relaxed from parallel spins. With the full k-points, and relaxed only where that promised a gain, this state lies 8.5 meV per Fe below parallel spins. Relaxing this order promised next to no gain, so its structure is the one to which the parallel start relaxed. The list leaves out further states, from −4.5 up.", "The electrons with a U may settle in several states, and this is the lowest that a search found in this cell."]}}